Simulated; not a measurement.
{"conductor": "NiSi2 (fluorite)", "space_group": "Fm-3m (225)", "shape": "a free-standing wire along [100]", "atoms_in_the_bare_cut's_repeat": "Ni4Si8", "nominal_diameter_nm_at_r²SCAN's_lattice": 0.61, "series": ["The wires of NiSi2 (fluorite) along [100]"], "about": "The ballistic conductance counts the channels that are open along the current, with the atoms at rest. It's the most that this perfect periodic structure could pass, with ideal contacts, and isn't a resistivity: a real line conducts far less once it's longer than a mean free path, and roughness can scatter its surface's states most.", "method": "Plane-wave PAW DFT in VASP, in r²SCAN, PBEsol and RPBE, at 450 eV, with the datasets Si and Ni, about 11 Å of vacuum and no dipole correction. The structure is r²SCAN's, and in PBEsol and RPBE it's scaled evenly to that method's own bulk volume, without being relaxed again. The self-consistent run, which gives the work function, has a Gaussian smearing of 0.06 eV, and k-points that span 60 Å or more. In its fixed potential we took the bands and their slopes at 48 k-points in r²SCAN, on a mesh that is 4 times as fine near the Fermi level. Our own script then continued each level linearly across its cell of that mesh, found the chemical potential at 300 K, and averaged the number of open channels over the electrons' energies. The bulk's values are calculated likewise, along the same direction. The nominal diameter and cross-section are those of a cylinder that holds the conductor's atoms at the bulk's mean volume for an atom. The excess energy is at 0 K, over as much of the bulk crystal as its atoms make. 1 fΩ m² is 10⁻¹⁵ Ω m², and one quantum is 77.5 µS.", "structure_found_by": "Of the round cuts of about this diameter through the crystal, we took the one that breaks the fewest bonds for its girth and keeps near the formula, by a count of bonds and not by DFT. It keeps r²SCAN's bulk lattice along its axis, in the shortest repeat. PBEsol relaxed all its atoms, both as cut and from a shaken start with no symmetry. The shaken one ended no lower, to within 5 meV, so r²SCAN then relaxed the other. Longer repeats and other packings weren't searched, so it needn't be the lowest form, and a real wire might reconstruct or break up. r²SCAN's relaxation has 0.1 eV of smearing, and k-points that span 40 Å or more. With those it also tried a start with parallel moments and one with mixed signs. No moment of 0.1 μB stayed that lowers the cell by 3 meV. r²SCAN's final run at that structure had no spin and a conductance along [100] of 0.682 per fΩ m². Another start ended 6 meV lower, with a largest moment of 0.06 μB and a conductance along [100] of 0.66 per fΩ m². On k-points that span 150 Å, a new start gained 4.6 meV at best. We then relaxed it once more, from that other start, with those k-points and the final run's smearing, and with each stage taking the last one's density. It then lay 5 meV below the first of those two states. The results are all at this last structure, where the other methods have no spin, unless a start from r²SCAN's moments, scaled up, ended over 3 meV lower, and a gain of under 30 meV held on denser k-points. Another magnetic order may be lower still.", "tests": "Our sums gave free electrons' exact conductance within 1% in one, two and three dimensions, but they can miscount at a node or a small gap, usually upwards, unless the mesh there is very fine. Several metals' bulk conductances are within about 1% of those that a second code, our DFT code, gave by another method, and CoSi's and CuAl2's within 3%. A finer mesh moved most tested bulks' by at most about 1%. In six wires, of Cu, Ru, Mo, NiAl, CoSi and NbAs, a cutoff of 600 eV, 5 Å more vacuum or denser k-points in the self-consistent run moved r²SCAN's conductance by at most 1.3%, its excess energy by 0.2% and its work function by 0.09 eV (2%). Two other settings matter more. ", "lab_check": "The conductance hasn't been checked against measurements. The work functions missed our check, on 24 clean faces of ten elements, in films of 1.5 nm or more, against Derry, Kern and Worth's recommended values (as arXiv:1902.07811 quotes them). On average r²SCAN's were 0.28 eV (5.9%) off, PBEsol's 0.20 eV (4.2%) and RPBE's 0.41 eV (8.7%), mostly too low, where our mark was 5%. Their changes between faces were 38 to 43% off, against a mark of 35%, though about 89% had the right sign.", "doubts": ["Some of these results are doubtful; see the notes after them."], "results": {"r²SCAN": {"ballistic_conductance_along": {"[100]": {"in_quanta_of_2e2_over_h": 2.44, "per_area_of_the_cross_section_per_fOhm_m2": 0.653, "the_bulk's_per_fOhm_m2": 0.522, "over_the_bulk's": 1.25, "quanta_with_the_chemical_potential_shifted_by_eV": {"-0.2": 2.77, "-0.1": 2.27, "+0.1": 2.9, "+0.2": 2.97}, "percent_in_the_up_spin": 58, "conductivity_over_the_bulk's_if_all_states_had_one_lifetime": 0.852}}, "density_of_states_at_the_chemical_potential_per_eV_and_atom_of_the_conductor": 0.339, "the_bulk's_density_of_states": 0.272, "work_function_eV": 4.8, "excess_energy_eV_per_atom": 0.876, "excess_energy_per_nominal_surface_J_m2": 1.64, "moments_in_the_atoms'_spheres_muB": {"least": 0.0, "most": 0.06, "sum": 0.22}}, "PBEsol": {"lengths_scaled_by": 1.0016, "ballistic_conductance_along": {"[100]": {"in_quanta_of_2e2_over_h": 2.6, "per_area_of_the_cross_section_per_fOhm_m2": 0.694, "the_bulk's_per_fOhm_m2": 0.552, "over_the_bulk's": 1.26, "quanta_with_the_chemical_potential_shifted_by_eV": {"-0.2": 2.85, "-0.1": 2.44, "+0.1": 2.98, "+0.2": 2.99}, "conductivity_over_the_bulk's_if_all_states_had_one_lifetime": 0.57}}, "density_of_states_at_the_chemical_potential_per_eV_and_atom_of_the_conductor": 0.616, "the_bulk's_density_of_states": 0.29, "work_function_eV": 4.81, "excess_energy_eV_per_atom": 0.912, "excess_energy_per_nominal_surface_J_m2": 1.7}, "RPBE": {"lengths_scaled_by": 1.0172, "ballistic_conductance_along": {"[100]": {"in_quanta_of_2e2_over_h": 2.55, "per_area_of_the_cross_section_per_fOhm_m2": 0.659, "the_bulk's_per_fOhm_m2": 0.569, "over_the_bulk's": 1.16, "quanta_with_the_chemical_potential_shifted_by_eV": {"-0.2": 2.07, "-0.1": 2.36, "+0.1": 2.97, "+0.2": 2.95}, "conductivity_over_the_bulk's_if_all_states_had_one_lifetime": 0.469}}, "density_of_states_at_the_chemical_potential_per_eV_and_atom_of_the_conductor": 0.663, "the_bulk's_density_of_states": 0.3, "work_function_eV": 4.67, "excess_energy_eV_per_atom": 0.687, "excess_energy_per_nominal_surface_J_m2": 1.24}}, "agreement_on_the_conductance_per_area": {"[100]": {"range_across_methods_as_percent_of_their_mean": 6, "it_is": "above the bulk's in every method"}}, "inside_the_wire": {"about": "In r²SCAN. The shares of the conductance along [100] weigh each state by its projections on the atoms' spheres, which favour d orbitals.", "a_bond_joins_atoms_of_the_ideal_cut_within_A": 2.8, "percent_of_the_bulk's_bonds_lost": 36, "mean_change_in_a_bond's_length_percent": 0.1, "widest_distance_across_between_nuclei_A": 4.9, "percent_of_atoms_that_lost_a_bond": 92, "percent_of_the_conductance_on_those": 86}, "structure_in_r²SCAN": {"repeat_A": [[5.3831, 0.0, 0.0]], "currents'_directions": {"[100]": [1.0, 0.0, 0.0]}, "atoms_A": [["Ni", 0.003, 4.416, 7.418], ["Si", 4.191, 3.631, 9.207], ["Si", 1.186, 3.62, 9.208], ["Si", 1.186, 6.207, 6.626], ["Si", 4.191, 6.206, 6.637], ["Si", 1.184, 2.328, 7.013], ["Si", 4.204, 2.33, 7.015], ["Si", 4.204, 4.019, 5.331], ["Si", 1.184, 4.016, 5.329], ["Ni", 2.687, 4.666, 7.67], ["Ni", 2.693, 5.629, 5.136], ["Ni", 2.693, 2.133, 8.625]]}, "notes_on_the_results": {"doubts": ["An atom moved by 1.7 Å from the ideal cut, so this has partly rebuilt itself, and may no longer have the named faces or the crystal's packing.", "It has moments in r²SCAN, unlike the bulk in these runs. r²SCAN tends to overestimate a metal's moments, so they may be too large or spurious.", "Only r²SCAN's values are of a state with spin, as the other methods' final runs have none, which is part of their spread.", "In r²SCAN two starts ended in different states of the spins, and this is the lowest that we found."]}, "run_times": ["r²SCAN relaxation of a bulk crystal, in VASP, 2 runs (3 atoms): 15 to 37 s each on 16 vCPUs (Intel Xeon).", "r²SCAN bands of a bulk crystal, in VASP (3 atoms): 272 s on 32 vCPUs (AMD EPYC).", "PBEsol relaxation of a bulk crystal, in VASP, 2 runs (3 atoms): 10 to 131 s each on 16 vCPUs (AMD EPYC, Intel Xeon).", "PBEsol bands of a bulk crystal, in VASP (3 atoms): 109 s on 32 vCPUs (AMD EPYC).", "RPBE relaxation of a bulk crystal, in VASP, 2 runs (3 atoms): 12 to 18 s each on 16 vCPUs (AMD EPYC).", "RPBE bands of a bulk crystal, in VASP (3 atoms): 127 s on 32 vCPUs (AMD EPYC).", "PBEsol relaxation of a wire, in VASP, which ended unfinished, 3 runs (12 atoms): 211 to 397 s each on 32 vCPUs (AMD EPYC, Intel Xeon).", "PBEsol relaxation of a wire, in VASP, 2 runs (12 atoms): 57 to 135 s each on 32 vCPUs (Intel Xeon).", "r²SCAN relaxation of a wire, in VASP (12 atoms): 128 s on 32 vCPUs (AMD EPYC).", "r²SCAN single point of a wire, in VASP, 8 runs (12 atoms): 83 to 401 s each on 32 vCPUs (AMD EPYC, Intel Xeon).", "r²SCAN bands of a wire, in VASP, 2 runs (12 atoms): 602 to 1,179 s each on 32 vCPUs (AMD EPYC).", "r²SCAN single point of a bulk crystal, in VASP (3 atoms): 172 s on 16 vCPUs (Intel Xeon).", "PBEsol bands of a wire, in VASP, 2 runs (12 atoms): 257 to 364 s each on 32 vCPUs (AMD EPYC, Intel Xeon).", "PBEsol single point of a bulk crystal, in VASP (3 atoms): 46 s on 16 vCPUs (AMD EPYC).", "RPBE bands of a wire, in VASP, 2 runs (12 atoms): 166 to 168 s each on 32 vCPUs (AMD EPYC, Intel Xeon).", "RPBE single point of a bulk crystal, in VASP (3 atoms): 22 s on 16 vCPUs (Intel Xeon).", "r²SCAN relaxation and then bands of a wire, in VASP (12 atoms): 1,870 s on 32 vCPUs (AMD EPYC).", "PBEsol single point of a wire, in VASP (12 atoms): 56 s on 32 vCPUs (Intel Xeon).", "RPBE single point of a wire, in VASP (12 atoms): 52 s on 32 vCPUs (AMD EPYC)."]}